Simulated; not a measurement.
{"title": "Selective deposition: binding and first reactions of Hf(NO₃)₄ [tetrakis(nitrato)hafnium] on bare Pt(111)", "notation": "A star marks what is bound to the surface. NO₃ is nitrato.", "series": [{"series": "Selective deposition: Hf(NO₃)₄ [tetrakis(nitrato)hafnium] on each surface", "what_changes": "the surface"}, {"series": "Selective deposition: each precursor on bare Pt(111)", "what_changes": "the precursor"}], "method": {"slab": "The slab was cut from the bulk crystal, with 4 atomic layers. The lowest 2 are held at the bulk's places. For this record DFT relaxed all but the 32 held atoms of the slab's 64 (Pt₆₄), in a periodic cell of 11.10 by 11.10 Å at 120° (1.07 nm²) that is 27.5 Å high.", "dft": "Plane-wave PAW DFT, with a cutoff of 570 eV (around which the plane waves fade out), a 3×3 mesh of k-points centred on Γ, Gaussian smearing of 0.2 eV and a dipole correction. Each gas is one molecule in a box, at the same cutoff. Structures were converged on r²SCAN+rVV10's own forces, to 0.03 eV/Å unless a doubt says otherwise, by our optimiser, in which a learned potential only chooses the next point. Each energy is then a single point with a search for lower electronic states, magnetic ones included. The values in optB88-vdW, rev-vdW-DF2 and RPBE are such single points on r²SCAN+rVV10's structures, and not those methods' own minima or saddles. RPBE has no dispersion term, so can put a state that dispersion binds, as it does a large adsorbed molecule, far too high.", "search_for_poses": "Poses of the whole molecule were proposed by the learned potential PET-MAD-S 1.6.0 and another learned potential, from 240 starts and by brief heating. DFT relaxed 6 of the lowest. The bound state is the lowest that stayed whole, of those and of the reactions' own starts, and a lower one may exist.", "search_for_reactions": "The sorts of reaction were chosen by rule, from the molecule's groups and the face's sites. Each was searched with the potential PET-MAD (PET-MAD-S 1.6, learned from r²SCAN without spin), with D3(BJ) added, from many docked starts at a few sites of each kind and from the lowest poses, by climbing from half-made bonds and by driving them. DFT followed the likeliest paths of the likeliest sorts, going by their tops and by how firmly their products are held. A product is its own path's, and a lower one may lie at another site. A saddle has a negative curvature in DFT, and was followed down on both sides. No barrier was searched for between the gas, the bound state and a path's own start. A lower path, or another reaction altogether, may exist.", "warnings": "The optimiser's points go through the program's interface for dynamics, which can warn of a trajectory's energy whenever the search jumps to an unrelated structure. A real change of electronic state at a given structure shows against its single point, and is then listed as a doubt.", "states": "All of these are r²SCAN+rVV10's, unless a key names another method. An atom's number is its place in the cell, and a bonded neighbour is any atom within about 1.3 times the sum of the covalent radii, which at a saddle can be a mere contact. Energies count from the surface before the step, with any arriving gas far away. An imaginary wavenumber is from DFT's curvature along a direction that the optimiser's model gave, so its size is a lower limit. Atoms' moments are Hirshfeld's. Where a molecule has no bound empty level, its LUMO is a state of its box. A d band's centre is taken from 10 eV below the Fermi level to 5 eV above. The dipole is the whole cell's, and is positive where its positive end is on top. Lists of vibrations hold the other atoms still, and so can give a smaller imaginary one. Positions are those of the molecule and the atoms that hold it, with the vacuum along +z."}, "known_errors": ["This method's transition states missed our check against measurements: r²SCAN+rVV10 put 18 of 19, mostly of small molecules on silicon and metals, lower against the gas than experiments do, and was off by 0.38 eV on average (76% of their mean size, or 3.7 decades in a rate at 250 °C), and rev-vdW-DF2 by 0.30 eV (59%). A second check judged r²SCAN+rVV10's mean errors by pass marks that we fixed beforehand. Its measurements are mostly of small molecules, and its desorptions mostly of weakly bound ones, near 200 K. The 55 free-energy barriers to desorption from metals were 22% off, mostly too high, which passes, but is no better than guessing one value for all (rev-vdW-DF2 was 30% off, mostly too low, and misses). Without Au and Ag r²SCAN+rVV10's error is 32%, which would miss. The 31 on bare oxides and graphite were 18% off, which passes (rev-vdW-DF2 was 29% off, and misses). The 20 prefactors of desorption were 1.5 decades off, mostly too high, which only just passes, but is no better than guessing one value for all. The 16 free-energy barriers to a first reaction on metals were 26% off, mostly too low, which misses (rev-vdW-DF2 was 26% off, mostly too low, and misses). The 14 free-energy barriers to a layer's decomposition on metals were 51% off, mostly too high, which misses, and is no better than guessing one value for all (rev-vdW-DF2 was 50% off, and misses). The worst was four times too high, in a perfect layer that left its fragments no free site, and 3 more layers gave no value. The 10 chances that a precursor reacts at a collision were 4.2 decades off, too high in 8, which misses, and is no better than guessing one value for all (rev-vdW-DF2 was 4.0 decades off, too high in 8, and misses). About half of those references are our estimates from the dose that saturates a face, whereas the calculation is for its best site. The 12 chances that H₂ or CH₄ reacts at a collision with a metal were 1.6 decades off, too high in 12, which passes (rev-vdW-DF2 was 1.0 decades off, too high in 10, and passes). The 43 full layers' densities were 27% off, which misses. On metals the outcome was right for 42 of 43 molecules that react on heating, and 18 of 27 that leave whole, which misses. Another 5 of its slowest cases hadn't ended. No rate was checked for a precursor of Mo, Ru or Hf, on a native oxide, or for any precursor on a layer.", "In r²SCAN+rVV10, 39 bound states moved by 0.02 eV on average (1% of the binding), and by 0.2 eV at most. The tops of 34 fastest reactions moved by 0.11 eV (11% of the barrier): four were lower by 0.1 to 0.5 eV, and three were higher, the worst by 0.8 and 1.2 eV. Once a slower reaction's top fell by 0.5 eV, which made it the fastest. Both searches share their potentials and their rules for sites, so they can miss the same path.", "Outside the rates, energies are electronic ones, extrapolated to no smearing, with no zero-point, thermal or entropy terms and no spin–orbit coupling. They hold for this slab and coverage, and the slab's size wasn't varied for this case.", "The face is one ideal slab, without steps, defects or impurities other than any that its description names, and it carries one such molecule in each cell.", "These are calculated steps on ideal slabs, and no forecast of whether or where a film grows, even where the methods agree. A rule that we built on such steps called 22 of 50 published cases of selective deposition rightly (44%), where always saying “no selectivity” gets 25."], "doubts": ["Some of these results are doubtful; see the notes after them."], "binding": {"value": {"quantity": "adsorption energy, which is negative where it binds. With its sign turned it's the barrier to desorption, if none lies in the way of adsorption", "eV": {"r²SCAN+rVV10": -1.22, "optB88-vdW": -0.86, "rev-vdW-DF2": -0.62, "RPBE": 1.58}, "agreement": "The slab's 3 methods with dispersion agree on the sign, and span 0.60 eV, or 49% of r²SCAN+rVV10's value. RPBE, without dispersion, has the opposite sign to r²SCAN+rVV10."}, "relaxed_poses_above_the_lowest_in_r²SCAN+rVV10_eV": "0.00 (it reacted), 0.00 (it reacted), 0.22 (it reacted), 0.88, 0.98, 1.12. These are the relaxations' own energies, before any search for a lower magnetic state.", "held_by": "1 bond between its Hf and the face's Pt and 2 bonds between its O and the face's Pt", "shortest_distances_Å": {"its Hf to the face's Pt": 2.8, "its O to the face's Pt": 2.33}, "its_most_stretched_bond": "Hf–O, by 7%", "states": {"the surface alone": {"bonded_neighbours_Å": {"Pt49": "9 Pt at 2.78 to 2.79", "Pt64": "9 Pt at 2.77 to 2.79"}, "bader_charges_e": {"Pt49": -0.05, "Pt64": -0.05}, "work_function_eV": 5.82, "d_band_centres_from_the_fermi_level_eV": {"Pt49": -2.43, "Pt64": -2.43}, "dipole_e_Å": 0.0}, "the free molecule": {"bonded_neighbours_Å": {"Hf65": "8 O at 2.18 to 2.18, N79 2.62, N71 2.62, N67 2.62, N75 2.62", "O73": "N71 1.29, Hf65 2.18"}, "bader_charges_e": {"Hf65": 2.7, "O73": -0.6}, "homo_lumo_gap_eV": {"r²SCAN+rVV10": 4.41}}, "the bound molecule": {"bonded_neighbours_Å": {"Pt49": "9 Pt at 2.76 to 2.90, Hf65 2.80", "Pt64": "O73 2.33, 9 Pt at 2.76 to 2.81", "Hf65": "8 O at 2.20 to 2.32, N75 2.65, N79 2.70, N67 2.74, N71 2.74, Pt49 2.80", "O73": "N71 1.31, Hf65 2.32, Pt64 2.33"}, "bader_charges_e": {"Pt49": -0.33, "Pt64": 0.08, "Hf65": 2.61, "O73": -0.63, "sum over the atoms from the gas": -0.21}, "work_function_eV": 6.41, "dipole_e_Å": -0.34}}, "vibrations": {"method": "r²SCAN+rVV10, harmonic, with imaginary wavenumbers written as negative", "moving_atoms": "HfN4O12", "zero_point_energy_less_the_reactants_eV": 0.0, "wavenumbers_per_cm": [1684, 1619, 1604, 1601, 1234, 1233, 1222, 1195, 1032, 1030, 1000, 992, 801, 790, 781, 772, 766, 761, 743, 739, 707, 703, 700, 687, 307, 306, 287, 285, 267, 263, 247, 245, 230, 227, 211, 191, 171, 166, 141, 130, 128, 103, 96, 94, 86, 69, 61, 57, 36, 26, 26]}, "positions_Å": "Pt49 0.00 6.40 12.95; Pt52 1.40 3.96 12.80; Pt64 -1.40 3.96 12.80; Hf65 0.00 6.12 15.74; O66 1.29 4.29 15.11; N67 2.37 4.74 15.69; O68 3.42 4.18 15.64; O69 2.18 5.88 16.24; O70 -2.17 5.87 16.25; N71 -2.37 4.74 15.69; O72 -3.42 4.17 15.65; O73 -1.29 4.29 15.11; O74 0.01 4.72 17.45; N75 0.01 5.66 18.35; O76 0.01 5.46 19.52; O77 0.00 6.83 17.82; O78 1.07 8.10 15.66; N79 0.00 8.82 15.73; O80 0.00 10.01 15.76; O81 -1.07 8.10 15.67"}, "reactions": [{"sort": "a reaction in which its N–O bond parts", "equation": "Hf(NO₃)₄ → HfN₄O₁₂*, with new covalent bonds", "reacting_bonds": {"where_the_path's_search_began": "as in a pose that reacted while it was relaxed", "bonds_to_break": ["N75–O77"], "pairs_that_the_search_drew_together": ["O77–Pt51", "N75–Pt52"]}, "outcome": "One saddle was found on the path. DFT relaxed another start to a lower form of the product than the path's end, and that gives the reaction energy. No way to it was joined.", "doubts": ["Some of these results are doubtful; see the notes after them."], "values": [{"quantity": "barrier, from the bound molecule to the highest saddle", "eV": {"r²SCAN+rVV10": 0.76, "optB88-vdW": 0.63, "rev-vdW-DF2": 0.62, "RPBE": 0.23}, "agreement": "The slab's 3 methods with dispersion span 0.14 eV, or 18% of r²SCAN+rVV10's value."}, {"quantity": "energy of the highest saddle, from the reactants apart", "eV": {"r²SCAN+rVV10": -0.46, "optB88-vdW": -0.24, "rev-vdW-DF2": 0.0, "RPBE": 1.81}, "agreement": "The slab's 3 methods with dispersion span 0.46 eV, or 100% of r²SCAN+rVV10's value. RPBE, without dispersion, has the opposite sign to r²SCAN+rVV10."}, {"quantity": "reaction energy with all the products on the surface, from the reactants apart", "eV": {"r²SCAN+rVV10": -2.43, "optB88-vdW": -1.95, "rev-vdW-DF2": -1.69, "RPBE": 0.49}, "agreement": "The slab's 3 methods with dispersion agree on the sign, and span 0.74 eV, or 30% of r²SCAN+rVV10's value. RPBE, without dispersion, has the opposite sign to r²SCAN+rVV10."}], "notes": ["In optB88-vdW the atoms' moments differ much from r²SCAN+rVV10's in the saddle.", "In rev-vdW-DF2 the atoms' moments differ much from r²SCAN+rVV10's in the saddle.", "In RPBE the atoms' moments differ much from r²SCAN+rVV10's in the saddle."], "states": [{"state": "the path's start", "is": "a minimum", "energy_eV": -0.99, "lengths_Å": {"N75–O77": 1.3, "O77–Pt51": 2.92, "N75–Pt52": 4.08}, "bonded_neighbours_Å": {"Pt51": "9 Pt at 2.77 to 2.79", "Pt52": "9 Pt at 2.76 to 2.80", "N75": "O76 1.18, O77 1.30, O74 1.30, Hf65 2.63", "O77": "N75 1.30, Hf65 2.18"}, "bader_charges_e": {"Pt51": -0.03, "Pt52": -0.08, "N75": 0.9, "O77": -0.62, "sum over the atoms from the gas": -0.11}, "work_function_eV": 5.4, "dipole_e_Å": 0.25}, {"state": "the saddle", "is": "a saddle", "energy_eV": -0.46, "lengths_Å": {"N75–O77": 1.39, "O77–Pt51": 2.23, "N75–Pt52": 3.12}, "imaginary_wavenumber_per_cm": 305, "bonded_neighbours_Å": {"Pt51": "O77 2.23, 9 Pt at 2.74 to 2.86", "Pt52": "9 Pt at 2.75 to 2.85", "N75": "O76 1.25, O74 1.31, O77 1.39, Hf65 2.64", "O77": "N75 1.39, Hf65 2.15, Pt51 2.23"}, "bader_charges_e": {"Pt51": 0.11, "Pt52": -0.07, "N75": 0.7, "O77": -0.7, "sum over the atoms from the gas": -0.5}, "moments_muB": {"cell": 5.03, "Pt51": 0.08, "Pt52": 0.11, "N75": -0.27, "O77": -0.06}, "work_function_eV": 5.8, "dipole_e_Å": 0.02, "other_bonds_since_the_reactants": "Pt56–O76 formed"}, {"state": "the path's end", "is": "a minimum", "energy_eV": -2.1, "lengths_Å": {"N75–O77": 2.65, "O77–Pt51": 1.99, "N75–Pt52": 1.99}, "bonded_neighbours_Å": {"Pt51": "O77 1.99, 9 Pt at 2.71 to 2.98", "Pt52": "N75 1.99, 9 Pt at 2.74 to 2.98", "N75": "O74 1.24, O76 1.26, Pt52 1.99", "O77": "Hf65 1.87, Pt51 1.99"}, "bader_charges_e": {"Pt51": 0.26, "Pt52": 0.18, "N75": 0.47, "O77": -1.04, "sum over the atoms from the gas": -1.08}, "work_function_eV": 6.1, "dipole_e_Å": -0.16, "other_bonds_since_the_reactants": "Pt56–O76 and Pt63–O70 formed, and Hf65–N75 parted"}, {"state": "the products together on the surface", "bonded_neighbours_Å": {"Pt51": "O77 2.13, 9 Pt at 2.67 to 3.03", "Pt52": "N75 2.00, 9 Pt at 2.77 to 2.89", "N75": "O76 1.20, O74 1.28, Pt52 2.00", "O77": "Hf65 2.10, Pt63 2.11, Pt51 2.13, Pt62 2.14"}, "bader_charges_e": {"Pt51": 0.14, "Pt52": 0.18, "N75": 0.53, "O77": -1.02}, "work_function_eV": 6.36, "dipole_e_Å": -0.32}], "vibrations_at_its_top": {"method": "r²SCAN+rVV10, harmonic, with imaginary wavenumbers written as negative", "moving_atoms": "HfN4O12Pt", "zero_point_energy_less_the_reactants_eV": -0.08, "wavenumbers_per_cm": [1692, 1659, 1646, 1293, 1225, 1197, 1189, 1036, 1013, 1004, 982, 801, 798, 785, 785, 780, 777, 771, 715, 703, 698, 694, 597, 378, 342, 334, 329, 314, 298, 291, 277, 270, 228, 206, 188, 165, 150, 145, 117, 111, 104, 102, 97, 96, 85, 72, 59, 55, 50, 38, 26, 19, 18, -310]}, "positions_Å": {"the saddle": "Pt51 2.78 1.54 12.80; Pt52 1.38 4.01 12.78; Pt56 4.18 4.03 12.84; Hf65 1.62 1.34 16.69; O66 1.91 1.66 18.82; N67 3.03 1.02 18.86; O68 3.68 0.89 19.84; O69 3.37 0.55 17.70; O70 -0.06 1.59 15.30; N71 -0.83 2.22 16.16; O72 -1.91 2.63 15.89; O73 -0.25 2.34 17.30; O74 2.33 3.35 16.49; N75 2.95 3.18 15.35; O76 3.95 3.85 15.03; O77 2.88 1.83 15.01; O78 0.51 -0.47 17.31; N79 0.95 -1.19 16.33; O80 0.62 -2.32 16.13; O81 1.78 -0.54 15.57", "the products together on the surface": "Pt51 2.89 1.66 12.79; Pt52 1.37 4.05 12.93; Pt62 1.38 -0.92 12.77; Pt63 -0.14 1.68 12.78; Hf65 0.99 1.00 16.06; O66 0.67 -0.02 17.98; N67 0.90 1.03 18.71; O68 0.83 1.03 19.89; O69 1.19 2.06 18.00; O70 -0.71 -0.33 15.57; N71 -1.61 0.53 15.93; O72 -2.78 0.32 15.86; O73 -1.10 1.65 16.32; O74 1.29 3.06 15.63; N75 1.52 4.10 14.92; O76 1.84 5.11 15.48; O77 1.35 0.83 14.01; O78 3.15 0.78 16.32; N79 3.18 -0.48 16.00; O80 4.20 -1.08 15.83; O81 2.02 -0.98 15.84"}, "notes_on_the_results": {"doubts": ["The program warned of the electronic state or energy of the surface before the step (unconfirmed nonmagnetic state).", "The program warned of the electronic state or energy of the path's start (unconfirmed state).", "The program warned of the electronic state or energy of the saddle (unconfirmed state).", "The program warned of the electronic state or energy of the path's end (unconfirmed state).", "The program warned of the electronic state or energy of the products together on the surface (unconfirmed nonmagnetic state)."]}}, {"sort": "scission of its Hf–NO₃ bond", "equation": "Hf(NO₃)₄ → Hf(NO₃)₃* + NO₃*", "reacting_bonds": {"where_the_path's_search_began": "with only the ligand brought to a Pt atom bonded to nine Pt", "bonds_to_break": ["Hf65–O66", "Hf65–O69"], "pairs_that_the_search_drew_together": ["O69–Pt49"]}, "outcome": "One saddle was found on the path.", "doubts": ["Some of these results are doubtful; see the notes after them."], "values": [{"quantity": "barrier, from the bound molecule to the highest saddle", "eV": {"r²SCAN+rVV10": 0.45, "optB88-vdW": 0.46, "rev-vdW-DF2": 0.42, "RPBE": 0.37}, "agreement": "The slab's 3 methods with dispersion span 0.04 eV, or 9% of r²SCAN+rVV10's value."}, {"quantity": "energy of the highest saddle, from the reactants apart", "eV": {"r²SCAN+rVV10": -0.77, "optB88-vdW": -0.4, "rev-vdW-DF2": -0.2, "RPBE": 1.96}, "agreement": "The slab's 3 methods with dispersion agree on the sign, and span 0.57 eV, or 74% of r²SCAN+rVV10's value. RPBE, without dispersion, has the opposite sign to r²SCAN+rVV10."}, {"quantity": "reaction energy with all the products on the surface, from the reactants apart", "eV": {"r²SCAN+rVV10": -1.1, "optB88-vdW": -0.76, "rev-vdW-DF2": -0.56, "RPBE": 1.48}, "agreement": "The slab's 3 methods with dispersion agree on the sign, and span 0.54 eV, or 49% of r²SCAN+rVV10's value. RPBE, without dispersion, has the opposite sign to r²SCAN+rVV10."}], "states": [{"state": "the saddle", "is": "a saddle", "energy_eV": -0.77, "lengths_Å": {"Hf65–O66": 3.8, "Hf65–O69": 2.64, "O69–Pt49": 2.11}, "imaginary_wavenumber_per_cm": 28, "bonded_neighbours_Å": {"Pt49": "O69 2.11, 9 Pt at 2.74 to 2.85", "Hf65": "O73 2.17, O77 2.20, O81 2.20, O78 2.21, O70 2.22, O74 2.27, O69 2.64, N71 2.64, N79 2.66, N75 2.68, Pt50 2.82, Pt54 2.93", "O66": "N67 1.19", "O69": "N67 1.32, Pt49 2.11, Hf65 2.64"}, "bader_charges_e": {"Pt49": 0.16, "Hf65": 2.55, "O66": -0.36, "O69": -0.61, "sum over the atoms from the gas": -0.1}, "work_function_eV": 6.46, "dipole_e_Å": -0.37, "other_bonds_since_the_reactants": "Pt50–Hf65, Pt54–Hf65 and Pt64–O68 formed, and Hf65–N67 parted"}, {"state": "the path's end", "is": "a minimum", "energy_eV": -1.1, "lengths_Å": {"Hf65–O66": 5.02, "Hf65–O69": 3.85, "O69–Pt49": 2.1}, "bonded_neighbours_Å": {"Pt49": "O69 2.10, 9 Pt at 2.77 to 2.84", "Hf65": "O73 2.16, O77 2.18, O81 2.19, O70 2.22, O74 2.24, O78 2.24, N71 2.63, N75 2.65, N79 2.66, Pt55 2.75, Pt50 2.96, Pt54 2.97", "O66": "N67 1.20", "O69": "N67 1.29, Pt49 2.10"}, "bader_charges_e": {"Pt49": 0.19, "Hf65": 2.51, "O66": -0.37, "O69": -0.51, "sum over the atoms from the gas": -0.07}, "work_function_eV": 6.54, "dipole_e_Å": -0.43, "other_bonds_since_the_reactants": "Pt50–Hf65, Pt54–Hf65, Pt55–Hf65 and Pt64–O68 formed, and Hf65–N67 parted"}], "notes_on_the_results": {"doubts": ["The program warned of the electronic state or energy of the surface before the step (unconfirmed nonmagnetic state).", "The program warned of the electronic state or energy of the path's start (unconfirmed nonmagnetic state).", "The program warned of the electronic state or energy of the saddle (unconfirmed nonmagnetic state).", "The program warned of the electronic state or energy of the path's end (unconfirmed nonmagnetic state)."]}}, {"sort": "scission of its N–O bond", "equation": "Hf(NO₃)₄ → HfN₄O₁₂*, with its ring open", "reacting_bonds": {"where_the_path's_search_began": "with the molecule's N brought to a Pt atom bonded to nine Pt, and its O to a Pt atom bonded to nine Pt", "bonds_to_break": ["N75–O77"], "pairs_that_the_search_drew_together": ["N75–Pt52", "O77–Pt51"]}, "outcome": "One saddle was found on the path. DFT relaxed another start to a lower form of the product than the path's end, and that gives the reaction energy. No way to it was joined.", "doubts": ["Some of these results are doubtful; see the notes after them."], "values": [{"quantity": "barrier, from the bound molecule to the highest saddle", "eV": {"r²SCAN+rVV10": 0.76, "optB88-vdW": 0.63, "rev-vdW-DF2": 0.62, "RPBE": 0.23}, "agreement": "The slab's 3 methods with dispersion span 0.14 eV, or 18% of r²SCAN+rVV10's value."}, {"quantity": "energy of the highest saddle, from the reactants apart", "eV": {"r²SCAN+rVV10": -0.46, "optB88-vdW": -0.23, "rev-vdW-DF2": 0.0, "RPBE": 1.81}, "agreement": "The slab's 3 methods with dispersion span 0.46 eV, or 100% of r²SCAN+rVV10's value. RPBE, without dispersion, has the opposite sign to r²SCAN+rVV10."}, {"quantity": "reaction energy with all the products on the surface, from the reactants apart", "eV": {"r²SCAN+rVV10": -2.43, "optB88-vdW": -1.95, "rev-vdW-DF2": -1.69, "RPBE": 0.49}, "agreement": "The slab's 3 methods with dispersion agree on the sign, and span 0.74 eV, or 30% of r²SCAN+rVV10's value. RPBE, without dispersion, has the opposite sign to r²SCAN+rVV10."}], "notes": ["In the potential, 4 of the 16 paths that were found reached the product with no saddle.", "In optB88-vdW the atoms' moments differ much from r²SCAN+rVV10's in the saddle.", "In rev-vdW-DF2 the atoms' moments differ much from r²SCAN+rVV10's in the saddle.", "In RPBE the atoms' moments differ much from r²SCAN+rVV10's in the saddle."], "states": [{"state": "the saddle", "is": "a saddle", "energy_eV": -0.46, "lengths_Å": {"N75–O77": 1.39, "N75–Pt52": 3.13, "O77–Pt51": 2.23}, "imaginary_wavenumber_per_cm": 306, "bonded_neighbours_Å": {"Pt51": "O77 2.23, 9 Pt at 2.74 to 2.86", "Pt52": "9 Pt at 2.75 to 2.85", "N75": "O76 1.25, O74 1.31, O77 1.39, Hf65 2.64", "O77": "N75 1.39, Hf65 2.15, Pt51 2.23"}, "bader_charges_e": {"Pt51": 0.11, "Pt52": -0.07, "N75": 0.7, "O77": -0.7, "sum over the atoms from the gas": -0.5}, "moments_muB": {"cell": 5.02, "Pt51": 0.08, "Pt52": 0.11, "N75": -0.28, "O77": -0.06}, "work_function_eV": 5.8, "dipole_e_Å": 0.02, "other_bonds_since_the_reactants": "Pt56–O76 formed"}, {"state": "the products together on the surface", "bonded_neighbours_Å": {"Pt51": "O77 2.13, 9 Pt at 2.67 to 3.03", "Pt52": "N75 2.00, 9 Pt at 2.77 to 2.89", "N75": "O76 1.20, O74 1.28, Pt52 2.00", "O77": "Hf65 2.10, Pt63 2.11, Pt51 2.13, Pt62 2.14"}, "bader_charges_e": {"Pt51": 0.14, "Pt52": 0.18, "N75": 0.53, "O77": -1.02}, "work_function_eV": 6.36, "dipole_e_Å": -0.32}], "notes_on_the_results": {"doubts": ["The program warned of the electronic state or energy of the surface before the step (unconfirmed nonmagnetic state).", "The program warned of the electronic state or energy of the path's start (unconfirmed state).", "The program warned of the electronic state or energy of the saddle (unconfirmed state).", "The program warned of the electronic state or energy of the path's end (unconfirmed state).", "The program warned of the electronic state or energy of the products together on the surface (unconfirmed nonmagnetic state)."]}}], "rates": {"about": "Rates are by transition-state theory, from each named method's energies on r²SCAN+rVV10's structures, with a value for each temperature. The spread is the range of the methods' logarithms. rev-vdW-DF2 and optB88-vdW are close kin, so their agreement shows little. Gases are ideal, with their translation, rigid rotation, symmetry number and spin. Calculated vibrations are r²SCAN+rVV10's harmonic ones, of the whole molecule and of the surface's light atoms that it engages. A small imaginary one counts as real, and any under 50 cm⁻¹ is raised to that. Every site is taken to cover 0.2 nm², to match the calculated one, to ignore its neighbours and to trap each molecule that strikes it while it's empty. Desorption follows from that by detailed balance. “At once” marks a constant over kT/h, about 10¹³ s⁻¹, where this theory fails and no spread is given. A reaction's rate is how fast an unreacted site is converted for good, if that were its only reaction. A product can fall back until its by-product leaves, or until a further step uses it up, which is assumed to take a second. Only the time that a site spends unreacted is counted, so a rate can exceed that step's. The rate includes the wait for a molecule, so it can't exceed the collisions, and methods that all reach that limit may still differ on the barrier. Tunnelling, other conformers and a weakly bound molecule's free gliding are left out, so the spread isn't the whole error. These are single steps on an ideal face, and not rates of growth.", "celsius": [150, 250, 350, 450], "gas_pressure_Pa": 10, "log10_collisions_with_a_site_per_second": [4.1, 4.0, 4.0, 4.0], "the_whole_molecule": {"vibrations": "calculated", "entropy_of_adsorption_J_per_mol_K_at_250_C_and_1_bar": -212, "desorption": {"log10_prefactor_per_second_at_250_C": 18.9, "arrhenius_activation_energy_eV_at_250_C": {"r²SCAN+rVV10": 1.13, "optB88-vdW": 0.77}, "log10_rate_constant_per_second": {"r²SCAN+rVV10": [5.4, 8.0, 9.8, 11.0], "rev-vdW-DF2": [12.6, "at once", "at once", "at once"], "optB88-vdW": [9.7, 11.5, 12.6, "at once"], "spread": [7.2, null, null, null]}}, "log10_share_of_sites_taken_if_it_did_not_react": {"r²SCAN+rVV10": [-1.4, -4.0, -5.8, -7.0], "rev-vdW-DF2": [-8.5, -9.8, -10.6, -11.2], "optB88-vdW": [-5.6, -7.4, -8.6, -9.5], "spread": [7.1, 5.8, 4.8, 4.2]}}, "reactions": [{"equation": "Hf(NO₃)₄ → HfN₄O₁₂*, with new covalent bonds", "vibrations": "calculated", "over_its_transition_state_from_the_bound_molecule": {"log10_prefactor_per_second_at_250_C": 13.7, "arrhenius_activation_energy_eV_at_250_C": {"r²SCAN+rVV10": 0.71, "rev-vdW-DF2": 0.57, "optB88-vdW": 0.58}, "log10_rate_constant_per_second": {"r²SCAN+rVV10": [5.3, 6.9, 8.0, 8.8], "rev-vdW-DF2": [7.0, 8.2, 9.1, 9.8], "optB88-vdW": [6.8, 8.1, 9.0, 9.7], "spread": [1.7, 1.3, 1.1, 1.0]}}, "log10_reverse_rate_constant_per_second": {"r²SCAN+rVV10": [-10.4, -6.0, -3.0, -0.8], "rev-vdW-DF2": [-7.1, -3.3, -0.7, 1.2], "optB88-vdW": [-7.4, -3.5, -0.9, 1.0], "spread": [3.3, 2.7, 2.3, 2.0]}, "log10_chance_that_a_colliding_molecule_reacts_before_it_leaves": {"r²SCAN+rVV10": [-0.4, -1.2, -1.8, -2.3], "rev-vdW-DF2": [-5.6, -5.6, -5.6, -6.6], "optB88-vdW": [-2.9, -3.3, -3.7, -4.8], "spread": [5.2, 4.4, 3.8, 4.3]}, "log10_rate_per_site_per_second_if_it_were_the_only_reaction": {"r²SCAN+rVV10": [3.7, 2.8, 2.2, 1.7], "rev-vdW-DF2": [-1.5, -1.5, -1.6, -2.6], "optB88-vdW": [1.2, 0.7, 0.4, -0.8], "spread": [5.2, 4.3, 3.8, 4.3]}}, {"equation": "Hf(NO₃)₄ → Hf(NO₃)₃* + NO₃*", "note": "By r²SCAN+rVV10 at 150 °C its product mostly falls back, so its rate rests on the assumed further step, and would be higher if that is quicker, as when its parts move apart on the metal or one of them desorbs.", "vibrations": "calculated", "over_its_transition_state_from_the_bound_molecule": {"log10_prefactor_per_second_at_250_C": 12.6, "log10_rate_constant_per_second": {"r²SCAN+rVV10": [7.3, 8.3, 9.0, 9.5], "rev-vdW-DF2": [7.7, 8.7, 9.3, 9.8], "optB88-vdW": [7.2, 8.3, 9.0, 9.5], "spread": [0.5, 0.4, 0.3, 0.3]}}, "log10_rate_per_site_per_second_if_it_were_the_only_reaction": {"r²SCAN+rVV10": [-1.7, -4.1, -5.7, -6.9], "rev-vdW-DF2": [-8.2, -9.4, -10.1, -10.6], "optB88-vdW": [-5.9, -7.5, -8.5, -9.3], "spread": [6.5, 5.3, 4.4, 3.7]}}, {"equation": "Hf(NO₃)₄ → HfN₄O₁₂*, with its ring open", "vibrations": "calculated", "over_its_transition_state_from_the_bound_molecule": {"log10_prefactor_per_second_at_250_C": 13.7, "log10_rate_constant_per_second": {"r²SCAN+rVV10": [5.2, 6.9, 8.0, 8.8], "rev-vdW-DF2": [6.9, 8.2, 9.1, 9.8], "optB88-vdW": [6.8, 8.1, 9.0, 9.7], "spread": [1.7, 1.3, 1.1, 1.0]}}, "log10_rate_per_site_per_second_if_it_were_the_only_reaction": {"r²SCAN+rVV10": [3.7, 2.8, 2.2, 1.7], "rev-vdW-DF2": [-1.6, -1.5, -1.6, -2.6], "optB88-vdW": [1.2, 0.7, 0.3, -0.8], "spread": [5.3, 4.3, 3.8, 4.3]}}]}, "notes_on_the_results": {"doubts": ["The program warned of the electronic state or energy of the surface alone (unconfirmed nonmagnetic state).", "The program warned of the electronic state or energy of the bound molecule (unconfirmed nonmagnetic state)."]}, "run_times": ["placing of the adsorbate's starts, by geometry alone: 4 s on 4 vCPUs (Intel Xeon).", "relaxations with a learned potential, and not DFT, 2 runs (81 atoms): 4 to 36 s each on one shared H100.", "anneals by molecular dynamics, and relaxations with a learned potential, and not DFT, 5 runs (81 atoms): 14 to 49 s each on one shared H100.", "search for poses with the learned potential PET-MAD-S 1.6.0 and D3 (81 atoms): 964 s on 16 vCPUs (Intel Xeon).", "r²SCAN+rVV10 relaxation, with the learned potential PET-MAD choosing the steps, 13 runs (64 to 81 atoms): 112 to 2,165 s each on 16 vCPUs (AMD EPYC, Intel Xeon).", "r²SCAN+rVV10 single point, with a search for lower electronic states, 21 runs (64 to 81 atoms): 1,765 to 6,174 s each on 16 vCPUs (AMD EPYC, Intel Xeon).", "r²SCAN+rVV10 relaxation of a molecule in the DFT code, with the learned potential PET-MAD choosing the steps (17 atoms): 115 s on 16 vCPUs (Intel Xeon).", "r²SCAN+rVV10 single point of a molecule in the DFT code, with a search for lower electronic states (17 atoms): 33 s on 16 vCPUs (AMD EPYC).", "search for the step's paths with the learned potential PET-MAD and D3(BJ), 2 runs (81 atoms): 2,952 to 3,684 s each on 32 vCPUs (AMD EPYC).", "r²SCAN+rVV10 search for saddles and their ends in the DFT code, with the learned potential PET-MAD choosing the steps, 6 runs (81 atoms): 3,861 to 57,324 s each on 32 vCPUs (AMD EPYC, Intel Xeon).", "r²SCAN+rVV10 single point, with a search for lower electronic states, 6 runs (81 atoms): 1,206 to 3,807 s each on 32 vCPUs (AMD EPYC, Intel Xeon).", "rev-vdW-DF2 single point of a molecule in the DFT code, with a search for lower electronic states (17 atoms): 30 s on 16 vCPUs (AMD EPYC).", "optB88-vdW single point of a molecule in the DFT code, with a search for lower electronic states (17 atoms): 56 s on 16 vCPUs (Intel Xeon).", "RPBE single point of a molecule in the DFT code, with a search for lower electronic states (17 atoms): 31 s on 16 vCPUs (Intel Xeon).", "rev-vdW-DF2 single point, with a search for lower electronic states, 5 runs (64 to 81 atoms): 295 to 832 s each on 16 vCPUs (AMD EPYC, Intel Xeon).", "optB88-vdW single point, with a search for lower electronic states, 5 runs (64 to 81 atoms): 292 to 1,020 s each on 16 vCPUs (AMD EPYC, Intel Xeon).", "RPBE single point, with a search for lower electronic states, 5 runs (64 to 81 atoms): 306 to 765 s each on 16 vCPUs (AMD EPYC, Intel Xeon).", "rev-vdW-DF2 single points on 3 structures in the DFT code, with a search for lower electronic states, 2 runs (81 atoms): 845 to 1,335 s each on 32 vCPUs (AMD EPYC).", "optB88-vdW single points on 3 structures in the DFT code, with a search for lower electronic states, 2 runs (81 atoms): 962 to 1,634 s each on 32 vCPUs (AMD EPYC, Intel Xeon).", "RPBE single points on 3 structures in the DFT code, with a search for lower electronic states, 2 runs (81 atoms): 895 to 2,279 s each on 32 vCPUs (AMD EPYC, Intel Xeon).", "rev-vdW-DF2 single points on 3 structures in the DFT code, with a search for lower electronic states, 2 runs (81 atoms): 1,841 to 3,271 s each on 16 vCPUs (AMD EPYC, Intel Xeon).", "optB88-vdW single points on 3 structures in the DFT code, with a search for lower electronic states, 2 runs (81 atoms): 1,461 to 4,697 s each on 16 vCPUs (AMD EPYC, Intel Xeon).", "RPBE single points on 3 structures in the DFT code, with a search for lower electronic states, 2 runs (81 atoms): 1,356 to 1,441 s each on 16 vCPUs (AMD EPYC).", "r²SCAN+rVV10 force constants by finite differences in the DFT code, 30 runs (17 to 81 atoms): 293 to 5,046 s each on 16 vCPUs (AMD EPYC, Intel Xeon).", "r²SCAN+rVV10 force constants by finite differences in the DFT code, 8 runs (81 atoms): 2,838 to 4,000 s each on 32 vCPUs (AMD EPYC)."]}